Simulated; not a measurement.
{"material": "amorphous La₁O₁.₂₉N₀.₁₄ on 4H-SiC", "family": "amorphous insulators on GaN and silicon carbide", "design": {"channel": "4H-SiC", "host": "La", "guest": "La", "share": 0.1, "nitrogen": 0.1}, "what": "one periodic stack of amorphous La₁O₁.₂₉N₀.₁₄ and 4H-SiC(0001), with two interfaces", "formula": "La34C120H24N6O54Si120", "method": "Quenched from the melt with the learned potential PET-MAD, and partly relaxed in r²SCAN with the channel's inner planes held. The barriers use this stack's line-up, HSE06 edges for the channel, and dielectric-dependent PBE0 edges for the vibrating glass. The channel is two mirrored halves, whose backs are capped with hydrogen and face each other across a gap.", "check_against_measurements": {"summary": "Barriers for holes were compared with 18 photoemission values from three groups, mostly of simple oxides on GaN. A change of insulator within one group's values was 0.63 eV off, against 1.03 eV for predicting no change, but among the metal oxides alone it was hardly better than predicting no change. Barriers for electrons failed the same check (1.6 eV off, no better than no change), and oxynitrides, the interface's own dipole and the other properties are unchecked.", "properties": {"barrier for holes": {"bar": "missed, with an error in a change of 0.63 eV, where 0.5 was allowed and predicting no change gives 1.03", "least_change_taken_as_resolved": "0.65 eV"}}, "failed": {"barrier for electrons": "an error in a change of 1.63 eV, against a bar of 0.50 and 1.60 for predicting no change"}}, "known_limit": "Against 12 measured cases on GaN and SiC, ten of this method's conduction edges were within about 0.8 eV, as often high as low. MgO's was about 3 eV too low, and that of an oxide of Al and Ti 1.5 eV too high. So a change in the barrier for electrons between insulators was no better than predicting none.", "caveats": ["By our own rule, a cell is partly crystallised if its cations' strongest Bragg peak is over half a perfect crystal's. Glassy ones have 0.15 to 0.4 of it, and some lie between.", "The hybrid's gaps of these glasses can miss those of real films by about 2 eV either way. Silica's is 9.9 eV against a measured 8.9 (Afanas'ev and Stesmans, 2000), and MgO's barriers on GaN are 2.3 eV for holes and 0.1 for electrons, against a measured 1.2 and 2.8 (Supardan and colleagues, 2019)."], "quench_ps": 13.8, "partly_crystallised": false, "strongest_bragg_peak_of_the_cations": 0.346, "barriers_ev": {"electrons": 0.194, "holes": 0.587}, "r2scan_gap_at_one_k_point_ev": 1.178, "largest_force_left_ev_angstrom": 0.105, "structure_from_learned_potential": {"lattice_angstrom": [[9.228, 5.328, 0.0], [-9.228, 5.328, 0.0], [0.0, 0.0, 46.22]], "sites_fractional": [["Si", 0.0005, 0.5051, 0.5955], ["Si", 0.1745, 0.837, 0.5937], ["Si", 0.9963, 0.9939, 0.5969], ["Si", 0.1675, 0.3371, 0.5926], ["Si", 0.3389, 0.6716, 0.5921], ["Si", 0.3333, 0.1688, 0.5944], ["Si", 0.496, 0.5003, 0.5933], ["Si", 0.6646, 0.8307, 0.5873], ["Si", 0.5089, 0.0017, 0.5923], ["Si", 0.6666, 0.335, 0.5931], ["Si", 0.8287, 0.6624, 0.5927], ["Si", 0.836, 0.168, 0.5934], ["C", 0.1693, 0.6688, 0.5797], ["C", 0.3395, 0.0046, 0.58], ["C", 0.1639, 0.1648, 0.5809], ["C", 0.3332, 0.5018, 0.5786], ["C", 0.5009, 0.8352, 0.5771], ["C", 0.4985, 0.3343, 0.5798], ["C", 0.6641, 0.6632, 0.5782], ["C", 0.8352, 0.0003, 0.5795], ["C", 0.6709, 0.1698, 0.5791], ["C", 0.8332, 0.4999, 0.5792], ["C", 0.0011, 0.8318, 0.5808], ["C", 0.0003, 0.3362, 0.58], ["Si", 0.1665, 0.6667, 0.539], ["Si", 0.3344, 0.0011, 0.5389], ["Si", 0.1657, 0.1657, 0.5394], ["Si", 0.333, 0.4999, 0.5383], ["Si", 0.4998, 0.8336, 0.5372], ["Si", 0.4993, 0.3333, 0.5389], ["Si", 0.6661, 0.6657, 0.5377], ["Si", 0.8342, 0.0003, 0.5385], ["Si", 0.6676, 0.1676, 0.5385], ["Si", 0.8337, 0.4999, 0.5387], ["Si", 0.0005, 0.8333, 0.5394], ["Si", 0.9998, 0.3342, 0.539], ["C", 0.1667, 0.5, 0.5249], ["C", 0.3333, 0.8333, 0.5249], ["C", 0.1667, 1.0, 0.5249], ["C", 0.3333, 0.3333, 0.5249], ["C", 0.5, 0.6667, 0.5249], ["C", 0.5, 0.1667, 0.5249], ["C", 0.6667, 0.5, 0.5249], ["C", 0.8333, 0.8333, 0.5249], ["C", 0.6667, 1.0, 0.5249], ["C", 0.8333, 0.3333, 0.5249], ["C", 0.0, 0.6667, 0.5249], ["C", 0.0, 0.1667, 0.5249], ["Si", 0.1667, 0.5, 0.484], ["Si", 0.3333, 0.8333, 0.484], ["Si", 0.1667, 1.0, 0.484], ["Si", 0.3333, 0.3333, 0.484], ["Si", 0.5, 0.6667, 0.484], ["Si", 0.5, 0.1667, 0.484], ["Si", 0.6667, 0.5, 0.484], ["Si", 0.8333, 0.8333, 0.484], ["Si", 0.6667, 1.0, 0.484], ["Si", 0.8333, 0.3333, 0.484], ["Si", 0.0, 0.6667, 0.484], ["Si", 0.0, 0.1667, 0.484], ["C", 0.1667, 0.6667, 0.4703], ["C", 0.3333, 0.0, 0.4703], ["C", 0.1667, 0.1667, 0.4703], ["C", 0.3333, 0.5, 0.4703], ["C", 0.5, 0.8333, 0.4703], ["C", 0.5, 0.3333, 0.4703], ["C", 0.6667, 0.6667, 0.4703], ["C", 0.8333, 0.0, 0.4703], ["C", 0.6667, 0.1667, 0.4703], ["C", 0.8333, 0.5, 0.4703], ["C", 0.0, 0.8333, 0.4703], ["C", 0.0, 0.3333, 0.4703], ["Si", 0.1667, 0.6667, 0.4295], ["Si", 0.3333, 0.0, 0.4295], ["Si", 0.1667, 0.1667, 0.4295], ["Si", 0.3333, 0.5, 0.4295], ["Si", 0.5, 0.8333, 0.4295], ["Si", 0.5, 0.3333, 0.4295], ["Si", 0.6667, 0.6667, 0.4295], ["Si", 0.8333, 0.0, 0.4295], ["Si", 0.6667, 0.1667, 0.4295], ["Si", 0.8333, 0.5, 0.4295], ["Si", 0.0, 0.8333, 0.4295], ["Si", 0.0, 0.3333, 0.4295], ["C", 1.0, 0.5, 0.416], ["C", 0.1667, 0.8333, 0.416], ["C", 0.0, 0.0, 0.416], ["C", 0.1667, 0.3333, 0.416], ["C", 0.3333, 0.6667, 0.416], ["C", 0.3333, 0.1667, 0.416], ["C", 0.5, 0.5, 0.416], ["C", 0.6667, 0.8333, 0.416], ["C", 0.5, 1.0, 0.416], ["C", 0.6667, 0.3333, 0.416], ["C", 0.8333, 0.6667, 0.416], ["C", 0.8333, 0.1667, 0.416], ["Si", 1.0, 0.5, 0.375], ["Si", 0.1667, 0.8333, 0.375], ["Si", 0.0, 0.0, 0.375], ["Si", 0.1667, 0.3333, 0.375], ["Si", 0.3333, 0.6667, 0.375], ["Si", 0.3333, 0.1667, 0.375], ["Si", 0.5, 0.5, 0.375], ["Si", 0.6667, 0.8333, 0.375], ["Si", 0.5, 1.0, 0.375], ["Si", 0.6667, 0.3333, 0.375], ["Si", 0.8333, 0.6667, 0.375], ["Si", 0.8333, 0.1667, 0.375], ["C", 0.1667, 0.6667, 0.3614], ["C", 0.3333, 0.0, 0.3614], ["C", 0.1667, 0.1667, 0.3614], ["C", 0.3333, 0.5, 0.3614], ["C", 0.5, 0.8333, 0.3614], ["C", 0.5, 0.3333, 0.3614], ["C", 0.6667, 0.6667, 0.3614], ["C", 0.8333, 0.0, 0.3614], ["C", 0.6667, 0.1667, 0.3614], ["C", 0.8333, 0.5, 0.3614], ["C", 0.0, 0.8333, 0.3614], ["C", 0.0, 0.3333, 0.3614], ["H", 0.1667, 0.6667, 0.3382], ["H", 0.3333, 0.0, 0.3382], ["H", 0.1667, 0.1667, 0.3382], ["H", 0.3333, 0.5, 0.3382], ["H", 0.5, 0.8333, 0.3382], ["H", 0.5, 0.3333, 0.3382], ["H", 0.6667, 0.6667, 0.3382], ["H", 0.8333, 0.0, 0.3382], ["H", 0.6667, 0.1667, 0.3382], ["H", 0.8333, 0.5, 0.3382], ["H", 0.0, 0.8333, 0.3382], ["H", 0.0, 0.3333, 0.3382], ["Si", 0.9993, 0.5025, 0.9984], ["Si", 0.1714, 0.8374, 0.0003], ["Si", 0.0064, 0.9987, 0.0006], ["Si", 0.1628, 0.3304, 0.9996], ["Si", 0.3324, 0.6663, 0.9998], ["Si", 0.3331, 0.169, 0.0069], ["Si", 0.4894, 0.4936, 0.0003], ["Si", 0.6675, 0.8327, 0.9965], ["Si", 0.502, 0.0148, 0.9956], ["Si", 0.6679, 0.3425, 0.0005], ["Si", 0.8373, 0.67, 0.9996], ["Si", 0.8338, 0.1693, 0.9977], ["C", 0.1664, 0.6675, 0.0132], ["C", 0.3359, 0.002, 0.0146], ["C", 0.165, 0.1684, 0.0153], ["C", 0.3283, 0.4987, 0.0142], ["C", 0.502, 0.8398, 0.0106], ["C", 0.5011, 0.3361, 0.0155], ["C", 0.664, 0.6649, 0.0119], ["C", 0.8349, 0.0005, 0.0114], ["C", 0.669, 0.1726, 0.0122], ["C", 0.8359, 0.5041, 0.0138], ["C", 0.0025, 0.8332, 0.0144], ["C", 0.9982, 0.3345, 0.0127], ["Si", 0.1662, 0.6664, 0.0541], ["Si", 0.3343, 0.9999, 0.055], ["Si", 0.1662, 0.167, 0.0555], ["Si", 0.3322, 0.4999, 0.0546], ["Si", 0.5009, 0.8354, 0.0529], ["Si", 0.5004, 0.3339, 0.0556], ["Si", 0.6661, 0.6667, 0.0536], ["Si", 0.833, 0.9999, 0.0534], ["Si", 0.6671, 0.1672, 0.0536], ["Si", 0.8343, 0.5008, 0.0544], ["Si", 0.0002, 0.8328, 0.0547], ["Si", 0.9993, 0.3336, 0.0538], ["C", 0.1667, 0.5, 0.068], ["C", 0.3333, 0.8333, 0.068], ["C", 0.1667, 1.0, 0.068], ["C", 0.3333, 0.3333, 0.068], ["C", 0.5, 0.6667, 0.068], ["C", 0.5, 0.1667, 0.068], ["C", 0.6667, 0.5, 0.068], ["C", 0.8333, 0.8333, 0.068], ["C", 0.6667, 1.0, 0.068], ["C", 0.8333, 0.3333, 0.068], ["C", 0.0, 0.6667, 0.068], ["C", 0.0, 0.1667, 0.068], ["Si", 0.1667, 0.5, 0.109], ["Si", 0.3333, 0.8333, 0.109], ["Si", 0.1667, 1.0, 0.109], ["Si", 0.3333, 0.3333, 0.109], ["Si", 0.5, 0.6667, 0.109], ["Si", 0.5, 0.1667, 0.109], ["Si", 0.6667, 0.5, 0.109], ["Si", 0.8333, 0.8333, 0.109], ["Si", 0.6667, 1.0, 0.109], ["Si", 0.8333, 0.3333, 0.109], ["Si", 0.0, 0.6667, 0.109], ["Si", 0.0, 0.1667, 0.109], ["C", 0.1667, 0.6667, 0.1226], ["C", 0.3333, 0.0, 0.1226], ["C", 0.1667, 0.1667, 0.1226], ["C", 0.3333, 0.5, 0.1226], ["C", 0.5, 0.8333, 0.1226], ["C", 0.5, 0.3333, 0.1226], ["C", 0.6667, 0.6667, 0.1226], ["C", 0.8333, 0.0, 0.1226], ["C", 0.6667, 0.1667, 0.1226], ["C", 0.8333, 0.5, 0.1226], ["C", 0.0, 0.8333, 0.1226], ["C", 0.0, 0.3333, 0.1226], ["Si", 0.1667, 0.6667, 0.1634], ["Si", 0.3333, 0.0, 0.1634], ["Si", 0.1667, 0.1667, 0.1634], ["Si", 0.3333, 0.5, 0.1634], ["Si", 0.5, 0.8333, 0.1634], ["Si", 0.5, 0.3333, 0.1634], ["Si", 0.6667, 0.6667, 0.1634], ["Si", 0.8333, 0.0, 0.1634], ["Si", 0.6667, 0.1667, 0.1634], ["Si", 0.8333, 0.5, 0.1634], ["Si", 0.0, 0.8333, 0.1634], ["Si", 0.0, 0.3333, 0.1634], ["C", 1.0, 0.5, 0.1769], ["C", 0.1667, 0.8333, 0.1769], ["C", 0.0, 0.0, 0.1769], ["C", 0.1667, 0.3333, 0.1769], ["C", 0.3333, 0.6667, 0.1769], ["C", 0.3333, 0.1667, 0.1769], ["C", 0.5, 0.5, 0.1769], ["C", 0.6667, 0.8333, 0.1769], ["C", 0.5, 1.0, 0.1769], ["C", 0.6667, 0.3333, 0.1769], ["C", 0.8333, 0.6667, 0.1769], ["C", 0.8333, 0.1667, 0.1769], ["Si", 1.0, 0.5, 0.2179], ["Si", 0.1667, 0.8333, 0.2179], ["Si", 0.0, 0.0, 0.2179], ["Si", 0.1667, 0.3333, 0.2179], ["Si", 0.3333, 0.6667, 0.2179], ["Si", 0.3333, 0.1667, 0.2179], ["Si", 0.5, 0.5, 0.2179], ["Si", 0.6667, 0.8333, 0.2179], ["Si", 0.5, 1.0, 0.2179], ["Si", 0.6667, 0.3333, 0.2179], ["Si", 0.8333, 0.6667, 0.2179], ["Si", 0.8333, 0.1667, 0.2179], ["C", 0.1667, 0.6667, 0.2315], ["C", 0.3333, 0.0, 0.2315], ["C", 0.1667, 0.1667, 0.2315], ["C", 0.3333, 0.5, 0.2315], ["C", 0.5, 0.8333, 0.2315], ["C", 0.5, 0.3333, 0.2315], ["C", 0.6667, 0.6667, 0.2315], ["C", 0.8333, 0.0, 0.2315], ["C", 0.6667, 0.1667, 0.2315], ["C", 0.8333, 0.5, 0.2315], ["C", 0.0, 0.8333, 0.2315], ["C", 0.0, 0.3333, 0.2315], ["H", 0.1667, 0.6667, 0.2547], ["H", 0.3333, 0.0, 0.2547], ["H", 0.1667, 0.1667, 0.2547], ["H", 0.3333, 0.5, 0.2547], ["H", 0.5, 0.8333, 0.2547], ["H", 0.5, 0.3333, 0.2547], ["H", 0.6667, 0.6667, 0.2547], ["H", 0.8333, 0.0, 0.2547], ["H", 0.6667, 0.1667, 0.2547], ["H", 0.8333, 0.5, 0.2547], ["H", 0.0, 0.8333, 0.2547], ["H", 0.0, 0.3333, 0.2547], ["O", 0.8496, 0.8045, 0.814], ["O", 0.2318, 0.858, 0.6938], ["O", 0.5804, 0.2542, 0.6833], ["O", 0.1535, 0.2918, 0.9036], ["O", 0.3632, 0.4134, 0.7842], ["La", 0.6746, 0.8045, 0.8681], ["N", 0.8997, 0.4133, 0.8946], ["La", 0.7253, 0.2732, 0.9302], ["O", 0.1924, 0.8558, 0.9656], ["N", 0.0006, 0.5153, 0.6321], ["La", 0.038, 0.7402, 0.9293], ["N", 0.8889, 0.0268, 0.8799], ["O", 0.8351, 0.1546, 0.6286], ["La", 0.2015, 0.5448, 0.6579], ["O", 0.2264, 0.4982, 0.8532], ["O", 0.7357, 0.0641, 0.7764], ["O", 0.4988, 0.6268, 0.9021], ["O", 0.7948, 0.3286, 0.738], ["La", 0.8733, 0.156, 0.7264], ["O", 0.6379, 0.978, 0.6913], ["La", 0.164, 0.4835, 0.9317], ["O", 0.1759, 0.3508, 0.628], ["La", 0.6009, 0.5908, 0.8012], ["O", 0.1949, 0.8509, 0.6288], ["O", 0.27, 0.5923, 0.7085], ["O", 0.7688, 0.752, 0.6813], ["La", 0.6191, 0.4864, 0.6641], ["O", 0.0815, 0.7603, 0.8541], ["O", 0.9968, 0.505, 0.9627], ["La", 0.306, 0.7522, 0.8619], ["O", 0.9733, 0.7243, 0.7495], ["O", 0.2471, 0.1942, 0.8452], ["O", 0.6007, 0.3385, 0.786], ["O", 0.1497, 0.3075, 0.9647], ["O", 0.8338, 0.172, 0.9618], ["La", 0.4777, 0.8418, 0.9331], ["La", 0.2975, 0.4119, 0.7336], ["La", 0.0816, 0.7693, 0.8003], ["O", 0.4924, 0.5066, 0.6282], ["O", 0.5613, 0.4887, 0.7175], ["La", 0.8073, 0.3067, 0.7895], ["O", 0.662, 0.3684, 0.9659], ["O", 0.5104, 0.738, 0.823], ["O", 0.3456, 0.9444, 0.8183], ["O", 0.0167, 0.2845, 0.685], ["O", 0.1499, 0.9932, 0.9124], ["O", 0.9022, 0.5413, 0.6888], ["La", 0.138, 0.1767, 0.6608], ["O", 0.5145, 0.321, 0.9112], ["O", 0.9742, 0.248, 0.816], ["La", 0.6394, 0.5764, 0.9347], ["O", 0.528, 0.8979, 0.8837], ["O", 0.8029, 0.6503, 0.6275], ["La", 0.9642, 0.0857, 0.9311], ["O", 0.6009, 0.5178, 0.8462], ["La", 0.7282, 0.9107, 0.65], ["La", 0.8211, 0.3168, 0.6622], ["O", 0.1518, 0.0224, 0.7832], ["La", 0.5588, 0.2753, 0.7324], ["La", 0.4364, 0.8336, 0.72], ["La", 0.165, 0.9712, 0.7335], ["La", 0.343, 0.1422, 0.9431], ["La", 0.3818, 0.4004, 0.8759], ["O", 0.4152, 0.0191, 0.7462], ["La", 0.4873, 0.8838, 0.7894], ["O", 0.2346, 0.6938, 0.7745], ["N", 0.067, 0.3543, 0.7545], ["La", 0.3667, 0.1769, 0.8061], ["O", 0.8347, 0.7123, 0.8952], ["O", 0.4585, 0.4601, 0.9661], ["O", 0.6681, 0.824, 0.9608], ["O", 0.2609, 0.193, 0.7086], ["N", 0.4995, 0.0461, 0.9588], ["La", 0.9918, 0.2837, 0.8661], ["La", 0.0724, 0.974, 0.8667], ["La", 0.9331, 0.0331, 0.7921], ["O", 0.3293, 0.1694, 0.6302], ["La", 0.1866, 0.4713, 0.8008], ["La", 0.753, 0.7277, 0.7297], ["La", 0.9952, 0.7451, 0.6592], ["O", 0.327, 0.6527, 0.9647], ["O", 0.5321, 0.994, 0.627], ["O", 0.6614, 0.3328, 0.6282], ["O", 0.3651, 0.689, 0.6267], ["O", 0.8509, 0.6785, 0.9644], ["O", 0.2375, 0.7155, 0.9099], ["La", 0.8473, 0.5533, 0.8615], ["O", 0.9509, 0.5215, 0.8137], ["N", 0.976, 0.9784, 0.634], ["La", 0.0358, 0.5516, 0.7315], ["O", 0.0388, 0.0, 0.9663], ["La", 0.4066, 0.0391, 0.6595], ["O", 0.5574, 0.7459, 0.7518], ["O", 0.9314, 0.9797, 0.7396]]}, "structure_after_r2scan": {"lattice_angstrom": [[9.228, 5.328, 0.0], [-9.228, 5.328, 0.0], [0.0, 0.0, 46.22]], "sites_fractional": [["Si", 0.9971, 0.5006, 0.5956], ["Si", 0.17, 0.833, 0.5934], ["Si", 0.9931, 0.9886, 0.5969], ["Si", 0.1649, 0.3335, 0.5927], ["Si", 0.3356, 0.6678, 0.5929], ["Si", 0.3312, 0.1676, 0.5945], ["Si", 0.4935, 0.4988, 0.5937], ["Si", 0.6642, 0.8304, 0.5816], ["Si", 0.5072, 0.0014, 0.5926], ["Si", 0.665, 0.3329, 0.5931], ["Si", 0.8273, 0.6596, 0.5925], ["Si", 0.8332, 0.1653, 0.5933], ["C", 0.1673, 0.6659, 0.5799], ["C", 0.3369, 0.0022, 0.5804], ["C", 0.1612, 0.1618, 0.5811], ["C", 0.3311, 0.4996, 0.579], ["C", 0.4987, 0.833, 0.5776], ["C", 0.4973, 0.3335, 0.5801], ["C", 0.6627, 0.6626, 0.5784], ["C", 0.8333, 0.9976, 0.5793], ["C", 0.6688, 0.1678, 0.5791], ["C", 0.8312, 0.4975, 0.5791], ["C", 0.9985, 0.8288, 0.5805], ["C", 0.9983, 0.3329, 0.58], ["Si", 0.1659, 0.6655, 0.5392], ["Si", 0.3343, 0.0012, 0.5392], ["Si", 0.1655, 0.1649, 0.5395], ["Si", 0.3321, 0.4992, 0.5386], ["Si", 0.4984, 0.8332, 0.5368], ["Si", 0.4987, 0.3329, 0.5391], ["Si", 0.6658, 0.6645, 0.5371], ["Si", 0.835, 0.0009, 0.5376], ["Si", 0.6673, 0.1679, 0.5386], ["Si", 0.8339, 0.4995, 0.5388], ["Si", 0.0005, 0.8326, 0.5393], ["Si", 0.9994, 0.3341, 0.5392], ["C", 0.1667, 0.5, 0.5249], ["C", 0.3333, 0.8333, 0.5249], ["C", 0.1667, 1.0, 0.5249], ["C", 0.3333, 0.3333, 0.5249], ["C", 0.5, 0.6667, 0.5249], ["C", 0.5, 0.1667, 0.5249], ["C", 0.6667, 0.5, 0.5249], ["C", 0.8333, 0.8333, 0.5249], ["C", 0.6667, 1.0, 0.5249], ["C", 0.8333, 0.3333, 0.5249], ["C", 0.0, 0.6667, 0.5249], ["C", 0.0, 0.1667, 0.5249], ["Si", 0.1667, 0.5, 0.484], ["Si", 0.3333, 0.8333, 0.484], ["Si", 0.1667, 1.0, 0.484], ["Si", 0.3333, 0.3333, 0.484], ["Si", 0.5, 0.6667, 0.484], ["Si", 0.5, 0.1667, 0.484], ["Si", 0.6667, 0.5, 0.484], ["Si", 0.8333, 0.8333, 0.484], ["Si", 0.6667, 1.0, 0.484], ["Si", 0.8333, 0.3333, 0.484], ["Si", 0.0, 0.6667, 0.484], ["Si", 0.0, 0.1667, 0.484], ["C", 0.1667, 0.6667, 0.4703], ["C", 0.3333, 0.0, 0.4703], ["C", 0.1667, 0.1667, 0.4703], ["C", 0.3333, 0.5, 0.4703], ["C", 0.5, 0.8333, 0.4703], ["C", 0.5, 0.3333, 0.4703], ["C", 0.6667, 0.6667, 0.4703], ["C", 0.8333, 0.0, 0.4703], ["C", 0.6667, 0.1667, 0.4703], ["C", 0.8333, 0.5, 0.4703], ["C", 0.0, 0.8333, 0.4703], ["C", 0.0, 0.3333, 0.4703], ["Si", 0.1667, 0.6667, 0.4295], ["Si", 0.3333, 0.0, 0.4295], ["Si", 0.1667, 0.1667, 0.4295], ["Si", 0.3333, 0.5, 0.4295], ["Si", 0.5, 0.8333, 0.4295], ["Si", 0.5, 0.3333, 0.4295], ["Si", 0.6667, 0.6667, 0.4295], ["Si", 0.8333, 0.0, 0.4295], ["Si", 0.6667, 0.1667, 0.4295], ["Si", 0.8333, 0.5, 0.4295], ["Si", 0.0, 0.8333, 0.4295], ["Si", 0.0, 0.3333, 0.4295], ["C", 1.0, 0.5, 0.416], ["C", 0.1667, 0.8333, 0.416], ["C", 0.0, 0.0, 0.416], ["C", 0.1667, 0.3333, 0.416], ["C", 0.3333, 0.6667, 0.416], ["C", 0.3333, 0.1667, 0.416], ["C", 0.5, 0.5, 0.416], ["C", 0.6667, 0.8333, 0.416], ["C", 0.5, 1.0, 0.416], ["C", 0.6667, 0.3333, 0.416], ["C", 0.8333, 0.6667, 0.416], ["C", 0.8333, 0.1667, 0.416], ["Si", 1.0, 0.5, 0.375], ["Si", 0.1667, 0.8333, 0.375], ["Si", 0.0, 0.0, 0.375], ["Si", 0.1667, 0.3333, 0.375], ["Si", 0.3333, 0.6667, 0.375], ["Si", 0.3333, 0.1667, 0.375], ["Si", 0.5, 0.5, 0.375], ["Si", 0.6667, 0.8333, 0.375], ["Si", 0.5, 1.0, 0.375], ["Si", 0.6667, 0.3333, 0.375], ["Si", 0.8333, 0.6667, 0.375], ["Si", 0.8333, 0.1667, 0.375], ["C", 0.1667, 0.6667, 0.3614], ["C", 0.3333, 0.0, 0.3614], ["C", 0.1667, 0.1667, 0.3614], ["C", 0.3333, 0.5, 0.3614], ["C", 0.5, 0.8333, 0.3614], ["C", 0.5, 0.3333, 0.3614], ["C", 0.6667, 0.6667, 0.3614], ["C", 0.8333, 0.0, 0.3614], ["C", 0.6667, 0.1667, 0.3614], ["C", 0.8333, 0.5, 0.3614], ["C", 0.0, 0.8333, 0.3614], ["C", 0.0, 0.3333, 0.3614], ["H", 0.1667, 0.6667, 0.3382], ["H", 0.3333, 0.0, 0.3382], ["H", 0.1667, 0.1667, 0.3382], ["H", 0.3333, 0.5, 0.3382], ["H", 0.5, 0.8333, 0.3382], ["H", 0.5, 0.3333, 0.3382], ["H", 0.6667, 0.6667, 0.3382], ["H", 0.8333, 0.0, 0.3382], ["H", 0.6667, 0.1667, 0.3382], ["H", 0.8333, 0.5, 0.3382], ["H", 0.0, 0.8333, 0.3382], ["H", 0.0, 0.3333, 0.3382], ["Si", 0.999, 0.5009, 0.9993], ["Si", 0.1644, 0.83, 0.0002], ["Si", 0.0068, 0.9984, 0.0013], ["Si", 0.1697, 0.3321, 0.001], ["Si", 0.3282, 0.6602, 0.0001], ["Si", 0.3353, 0.1695, 0.011], ["Si", 0.4956, 0.5023, 0.001], ["Si", 0.6687, 0.8339, 0.997], ["Si", 0.5, 0.0032, 0.995], ["Si", 0.6691, 0.337, 0.9996], ["Si", 0.833, 0.667, 0.9991], ["Si", 0.8372, 0.1687, 0.9972], ["C", 0.1656, 0.6661, 0.0139], ["C", 0.334, 0.0002, 0.0129], ["C", 0.1671, 0.1664, 0.0161], ["C", 0.3315, 0.4988, 0.0153], ["C", 0.4997, 0.8343, 0.0108], ["C", 0.5029, 0.3368, 0.0144], ["C", 0.6668, 0.6682, 0.0128], ["C", 0.8365, 0.0011, 0.0117], ["C", 0.668, 0.1672, 0.0113], ["C", 0.8333, 0.5012, 0.0135], ["C", 0.9994, 0.8303, 0.0143], ["C", 0.0009, 0.3337, 0.0127], ["Si", 0.1657, 0.6659, 0.0543], ["Si", 0.3337, 0.9989, 0.0551], ["Si", 0.1657, 0.1667, 0.0564], ["Si", 0.3327, 0.5005, 0.055], ["Si", 0.5007, 0.834, 0.0528], ["Si", 0.5017, 0.335, 0.0557], ["Si", 0.6668, 0.6679, 0.0538], ["Si", 0.8331, 0.9998, 0.0534], ["Si", 0.6676, 0.1663, 0.0531], ["Si", 0.8338, 0.5002, 0.0541], ["Si", 0.9989, 0.8315, 0.0545], ["Si", 0.9996, 0.3337, 0.0538], ["C", 0.1667, 0.5, 0.068], ["C", 0.3333, 0.8333, 0.068], ["C", 0.1667, 1.0, 0.068], ["C", 0.3333, 0.3333, 0.068], ["C", 0.5, 0.6667, 0.068], ["C", 0.5, 0.1667, 0.068], ["C", 0.6667, 0.5, 0.068], ["C", 0.8333, 0.8333, 0.068], ["C", 0.6667, 1.0, 0.068], ["C", 0.8333, 0.3333, 0.068], ["C", 0.0, 0.6667, 0.068], ["C", 0.0, 0.1667, 0.068], ["Si", 0.1667, 0.5, 0.109], ["Si", 0.3333, 0.8333, 0.109], ["Si", 0.1667, 1.0, 0.109], ["Si", 0.3333, 0.3333, 0.109], ["Si", 0.5, 0.6667, 0.109], ["Si", 0.5, 0.1667, 0.109], ["Si", 0.6667, 0.5, 0.109], ["Si", 0.8333, 0.8333, 0.109], ["Si", 0.6667, 1.0, 0.109], ["Si", 0.8333, 0.3333, 0.109], ["Si", 0.0, 0.6667, 0.109], ["Si", 0.0, 0.1667, 0.109], ["C", 0.1667, 0.6667, 0.1226], ["C", 0.3333, 0.0, 0.1226], ["C", 0.1667, 0.1667, 0.1226], ["C", 0.3333, 0.5, 0.1226], ["C", 0.5, 0.8333, 0.1226], ["C", 0.5, 0.3333, 0.1226], ["C", 0.6667, 0.6667, 0.1226], ["C", 0.8333, 0.0, 0.1226], ["C", 0.6667, 0.1667, 0.1226], ["C", 0.8333, 0.5, 0.1226], ["C", 0.0, 0.8333, 0.1226], ["C", 0.0, 0.3333, 0.1226], ["Si", 0.1667, 0.6667, 0.1634], ["Si", 0.3333, 0.0, 0.1634], ["Si", 0.1667, 0.1667, 0.1634], ["Si", 0.3333, 0.5, 0.1634], ["Si", 0.5, 0.8333, 0.1634], ["Si", 0.5, 0.3333, 0.1634], ["Si", 0.6667, 0.6667, 0.1634], ["Si", 0.8333, 0.0, 0.1634], ["Si", 0.6667, 0.1667, 0.1634], ["Si", 0.8333, 0.5, 0.1634], ["Si", 0.0, 0.8333, 0.1634], ["Si", 0.0, 0.3333, 0.1634], ["C", 1.0, 0.5, 0.1769], ["C", 0.1667, 0.8333, 0.1769], ["C", 0.0, 0.0, 0.1769], ["C", 0.1667, 0.3333, 0.1769], ["C", 0.3333, 0.6667, 0.1769], ["C", 0.3333, 0.1667, 0.1769], ["C", 0.5, 0.5, 0.1769], ["C", 0.6667, 0.8333, 0.1769], ["C", 0.5, 1.0, 0.1769], ["C", 0.6667, 0.3333, 0.1769], ["C", 0.8333, 0.6667, 0.1769], ["C", 0.8333, 0.1667, 0.1769], ["Si", 1.0, 0.5, 0.2179], ["Si", 0.1667, 0.8333, 0.2179], ["Si", 0.0, 0.0, 0.2179], ["Si", 0.1667, 0.3333, 0.2179], ["Si", 0.3333, 0.6667, 0.2179], ["Si", 0.3333, 0.1667, 0.2179], ["Si", 0.5, 0.5, 0.2179], ["Si", 0.6667, 0.8333, 0.2179], ["Si", 0.5, 1.0, 0.2179], ["Si", 0.6667, 0.3333, 0.2179], ["Si", 0.8333, 0.6667, 0.2179], ["Si", 0.8333, 0.1667, 0.2179], ["C", 0.1667, 0.6667, 0.2315], ["C", 0.3333, 0.0, 0.2315], ["C", 0.1667, 0.1667, 0.2315], ["C", 0.3333, 0.5, 0.2315], ["C", 0.5, 0.8333, 0.2315], ["C", 0.5, 0.3333, 0.2315], ["C", 0.6667, 0.6667, 0.2315], ["C", 0.8333, 0.0, 0.2315], ["C", 0.6667, 0.1667, 0.2315], ["C", 0.8333, 0.5, 0.2315], ["C", 0.0, 0.8333, 0.2315], ["C", 0.0, 0.3333, 0.2315], ["H", 0.1667, 0.6667, 0.2547], ["H", 0.3333, 0.0, 0.2547], ["H", 0.1667, 0.1667, 0.2547], ["H", 0.3333, 0.5, 0.2547], ["H", 0.5, 0.8333, 0.2547], ["H", 0.5, 0.3333, 0.2547], ["H", 0.6667, 0.6667, 0.2547], ["H", 0.8333, 0.0, 0.2547], ["H", 0.6667, 0.1667, 0.2547], ["H", 0.8333, 0.5, 0.2547], ["H", 0.0, 0.8333, 0.2547], ["H", 0.0, 0.3333, 0.2547], ["O", 0.822, 0.7583, 0.8169], ["O", 0.2112, 0.8364, 0.6921], ["O", 0.5615, 0.2236, 0.6834], ["O", 0.1141, 0.2348, 0.9056], ["O", 0.346, 0.3729, 0.7824], ["La", 0.6447, 0.7513, 0.8666], ["N", 0.8617, 0.3595, 0.8949], ["La", 0.6754, 0.2103, 0.9292], ["O", 0.1727, 0.8385, 0.9652], ["N", 0.9927, 0.5056, 0.6324], ["La", 0.0171, 0.6935, 0.9291], ["N", 0.851, 0.973, 0.8806], ["O", 0.8302, 0.1433, 0.6282], ["La", 0.1881, 0.5313, 0.6576], ["O", 0.1964, 0.4431, 0.8548], ["O", 0.7112, 0.0139, 0.7769], ["O", 0.4818, 0.5804, 0.9018], ["O", 0.7719, 0.286, 0.737], ["La", 0.8633, 0.1235, 0.7262], ["O", 0.6472, 0.9607, 0.6889], ["La", 0.1276, 0.4326, 0.9336], ["O", 0.1725, 0.3443, 0.6282], ["La", 0.5802, 0.529, 0.8022], ["O", 0.1824, 0.8423, 0.6286], ["O", 0.2497, 0.5729, 0.7083], ["O", 0.7465, 0.7258, 0.681], ["La", 0.6059, 0.463, 0.6638], ["O", 0.0581, 0.7135, 0.8545], ["O", 0.9958, 0.5038, 0.964], ["La", 0.2777, 0.6994, 0.8619], ["O", 0.9549, 0.6877, 0.7498], ["O", 0.2223, 0.141, 0.8462], ["O", 0.5788, 0.2908, 0.7866], ["O", 0.1722, 0.3075, 0.9668], ["O", 0.8417, 0.171, 0.9611], ["La", 0.4589, 0.7941, 0.9325], ["La", 0.2856, 0.3931, 0.733], ["La", 0.0606, 0.7225, 0.8003], ["O", 0.494, 0.5125, 0.6286], ["O", 0.5396, 0.4557, 0.7173], ["La", 0.787, 0.258, 0.789], ["O", 0.6617, 0.3509, 0.9646], ["O", 0.4785, 0.6756, 0.8217], ["O", 0.3248, 0.8947, 0.8179], ["O", 0.0069, 0.2743, 0.6857], ["O", 0.1144, 0.9408, 0.9124], ["O", 0.8748, 0.5138, 0.6886], ["La", 0.1232, 0.1629, 0.6604], ["O", 0.4711, 0.2659, 0.9132], ["O", 0.9476, 0.1955, 0.817], ["La", 0.6275, 0.522, 0.9317], ["O", 0.4983, 0.8478, 0.8828], ["O", 0.7951, 0.6441, 0.627], ["La", 0.9081, 0.0148, 0.9315], ["O", 0.5673, 0.4522, 0.8465], ["La", 0.7086, 0.8798, 0.6485], ["La", 0.802, 0.2879, 0.6628], ["O", 0.13, 0.977, 0.7846], ["La", 0.5381, 0.242, 0.7326], ["La", 0.4264, 0.8163, 0.7162], ["La", 0.1435, 0.939, 0.7338], ["La", 0.2883, 0.0855, 0.9441], ["La", 0.3455, 0.3456, 0.8775], ["O", 0.3926, 0.9805, 0.7451], ["La", 0.4606, 0.8254, 0.7885], ["O", 0.2065, 0.6414, 0.7773], ["N", 0.0451, 0.3185, 0.7553], ["La", 0.3464, 0.1225, 0.808], ["O", 0.8165, 0.6677, 0.8943], ["O", 0.4791, 0.492, 0.9667], ["O", 0.676, 0.8386, 0.9612], ["O", 0.2354, 0.1643, 0.7087], ["N", 0.4848, 0.0138, 0.9582], ["La", 0.96, 0.232, 0.8674], ["La", 0.0352, 0.9196, 0.8662], ["La", 0.9084, 0.9842, 0.7932], ["O", 0.3256, 0.1688, 0.6304], ["La", 0.1657, 0.4204, 0.8018], ["La", 0.7294, 0.6952, 0.7291], ["La", 0.9815, 0.7217, 0.6593], ["O", 0.3069, 0.6314, 0.9656], ["O", 0.5282, 0.991, 0.6274], ["O", 0.6587, 0.3271, 0.6282], ["O", 0.3622, 0.6868, 0.6277], ["O", 0.8369, 0.671, 0.9637], ["O", 0.2144, 0.6664, 0.9102], ["La", 0.8241, 0.504, 0.8607], ["O", 0.9224, 0.4725, 0.814], ["N", 0.9636, 0.965, 0.6337], ["La", 0.012, 0.5137, 0.7313], ["O", 0.0457, 0.0077, 0.9671], ["La", 0.3831, 0.0202, 0.6582], ["O", 0.5234, 0.7105, 0.7468], ["O", 0.9119, 0.9413, 0.7399]]}, "definitions": "The barrier for holes is the channel's valence edge less the insulator's, and that for electrons is the insulator's conduction edge less the channel's. By our own rule, the glass's valence edge passes over one filled level for every 20 anions, which in oxides usually puts it 0.2 to 0.7 eV under the highest, and with nitrogen can put it further. Its conduction edge passes over up to as many empty levels that are spread over fewer than ten atoms.", "run_times": ["r²SCAN and HSE06 on the channel's crystal (8 atoms): 8 s on 16 vCPUs (Intel Xeon).", "melt, quench and vibrations of the glass with PET-MAD, 6 runs (90 atoms): 1,530 to 3,086 s each on 4 vCPUs (AMD EPYC).", "r²SCAN relaxation of the glass in the DFT code, 6 runs (90 atoms): 169 to 448 s each on 16 vCPUs (AMD EPYC, Intel Xeon).", "levels of the glass in the DFT code, once with HSE06 and twice with dielectric-dependent PBE0, 6 runs (90 atoms): 265 to 980 s each on 16 vCPUs (AMD EPYC, Intel Xeon).", "melt and quench of the insulator on the channel with PET-MAD, 10 runs (262 atoms): 1,226 to 5,669 s each on 16 vCPUs (AMD EPYC, Intel Xeon).", "r²SCAN relaxation of the stack in the DFT code, 10 runs (358 atoms): 245 to 482 s each on 16 vCPUs (AMD EPYC, Intel Xeon)."]}